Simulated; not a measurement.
{"formula": "Sc2NiSn2", "space_group": "C2/m", "property": "Mössbauer parameters", "of": {"nucleus": "119Sn"}, "method": {"name": "r²SCAN", "program": "dft", "known_error": "In our tests its isomer shifts missed 27 measured ones by 0.12 mm/s on average, and its splittings were typically a quarter off, and too large for tin(II)."}, "notes": ["The parameters are for atoms at rest. Velocities are for the γ ray of 23.87 keV. The splitting has the sign of eQVzz, for the excited level's tabulated quadrupole moment Q of −132 mb (Stone, IAEA, INDC(NDS)-0833, 2021). A site's number counts its element's sites in the structure's order.", "The isomer shift is against CaSnO₃ or SnO₂, from the density at the nucleus by a straight line that is fitted to the measured shifts of 27 sites. How well it ranks similar crystals hasn't been tested.", "Spin–orbit coupling is left out, which can move the gradients at and beside Sn. In our tests it moved some heavy elements' by next to nothing, and Bi's in Bi₂Se₃ by over half."], "values": {"sites": {"Sn1": {"isomer_shift_mm_per_s": 1.69, "quadrupole_splitting_mm_per_s": -1.39, "Vzz_1e21_V_per_m2": 16.7, "asymmetry": 0.14, "Vzz_axis": "at 73° to its shortest bond (to Ni)"}, "Sn2": {"isomer_shift_mm_per_s": 1.8, "quadrupole_splitting_mm_per_s": -1.2, "Vzz_1e21_V_per_m2": 14.4, "asymmetry": 0.09, "Vzz_axis": "at 72° to its shortest bond (to Ni)"}}, "mean_isomer_shift_mm_per_s": 1.74}, "structure": {"cell": {"a": 10.362, "b": 4.235, "c": 10.354, "beta": 116.04}, "sites": [["Sc", "4i", -0.0002, 0, 0.1691], ["Sc", "4i", 0.1784, 0, 0.6207], ["Ni", "4i", 0.2896, 0, 0.1716], ["Sn", "4i", 0.3407, 0, 0.9394], ["Sn", "4i", 0.4614, 0, 0.6188]], "relaxed_in": "r²SCAN", "starting_structure": "a guess, made by putting other elements into a known structure and scaling its cell"}, "ground_state": {"method": "r²SCAN", "program": "dft", "energy_above_hull_meV_per_atom": 43, "magnetic_order": "none"}, "notes_on_the_results": {"notes": ["By Löwdin's projections, Sn1's valence shell holds 1.42 s and 3.24 p electrons, of which the p orbital along the axis of Vzz holds 0.94 electrons, and the two across it 1.15 each on average; Sn2's valence shell holds 1.42 s and 3.35 p electrons, of which the p orbital along the axis of Vzz holds 0.95 electrons, and the two across it 1.20 each on average. These counts move charge from anions to cations, so they compare only between sites with like neighbours, and to about 0.03 electron. In our tests such counts followed large changes of a gradient, but not always those of about 10%. In a few test crystals an s electron was worth about +3.6 mm/s of shift, and a p electron −0.4."]}, "run_times": {"this_property": ["r²SCAN single point with electric field gradients, 2 runs (10 atoms): 25 s (960 k-points) and 48 s (2,304 k-points) on 16 vCPUs (AMD EPYC).", "r²SCAN single point (10 atoms, 480 k-points): 22 s on 16 vCPUs (AMD EPYC).", "Together these used 25 vCPU-minutes."]}}